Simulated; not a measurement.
{"kind": "the pinning of a ferroelectric domain wall by a point defect", "material": "AlN", "phase": "wurtzite (P6₃mc), whose non-polar parent has flat hexagonal layers. That phase is assumed, and needn't be the stable one, nor switch in practice", "condition": "on its own relaxed lattice", "wall": "180° wall on (21-30), an IDB* with a kink every 2½ cells, whose step moves those kinks", "defect": "a vacancy of N, with a charge of +3", "site": "at (0.667, 0.333, 0) of the non-polar parent's cell", "method": "Plane-wave PAW DFT at 0 K, with no applied field and no zero-point energy, in our DFT code, whose builds are named with the runs below. The main method is r²SCAN+rVV10, on whose forces the structures were relaxed. The periodic cell has 324 sites and two walls, and is 27 Å long. Its vectors are held at the clean cell's, midway through a step. The defect repeats every 8.2 Å along the wall, one to 123 Å², and every energy is for that area. A uniform background balances its charge, with no correction. Its images make a charged sheet, whose field can attract a wall that is more polarisable than a domain. One wall was put at 8 places, 1.0 Å apart. At each, the defect began on its own site, wherever the switching had carried that, and its diffusion wasn't searched. Deep in a domain the defect lies 8.5 Å or more from either wall. Each time DFT relaxed it, the learned potential PET-MAD then relaxed 11 shaken copies, and DFT tried the lowest other forms that it found, and those from the wall's other places, if any. A wall's stated distance leaves out any slide or lean of under a fifth of a step. At its lowest place, the host's moves and any empty site count from a clean cell whose wall lies only about there, which can shift them by 0.1 Å or more. A climbing elastic band joins each place to the next. It began on the clean wall's path, and on another too where PET-MAD found a lower one from other orders of the moving rows. The values in r²SCAN, PBEsol, LDA and HSE06 are single points on the main method's structures, stretched to each one's own lattice, which tend to agree better than separate relaxations would. Our DFT code's energies are on a shifted 2×2×1 k-mesh, at a cutoff of 540 eV (510 in HSE06). Its search for lower electronic states was on for each of those points. They began as closed shells, and 1 of the main method's were also tested with spin.", "numerical_checks": "For 55 cases in AlN, GaN and ZnO, a cell of 1.5 or 2 times the area, with longer columns, changed 54 bindings by 0.012 eV on average (7% of their mean size, and 0.15 eV at most, though some under 0.04 eV rose by half or more), and one by 0.22 eV, or 46% (GaN's N vacancy with a charge of +3, which took another form in the wider cell). But the barrier through the defect, less the clean wall's, fell in 46 of the 47 that have one, on average by about 100% of its mean size, and in nine enough to change its sign. For three defects in PbTiO₃, at 2.25 times the area, those two changes were 27% and 87%. For six at HfO₂'s Pbca wall, at twice the area, they were 7% and 104%, and for a charged vacancy the second changed sign. At another of HfO₂'s (010) walls three bindings fell by 8 to 38%, most for a charged vacancy that had held the wall partway through a step. So barriers, and such bindings, hold only for the cell that is named. Other walls of fluorites, and the niobates, hadn't been compared so. In 16 cases VASP's bindings on the same structures differed by 4% on average. Three times as many shaken copies changed none of 15 defects in AlN, HfO₂ and PbTiO₃ by over 1 meV, but shakes can miss a lower form altogether. Only fluorites can have had such starts, and the method says if they did. ", "series": ["The 180° wall on (21-30), an IDB* with a kink every 2½ cells, whose step moves those kinks, in AlN, on its own relaxed lattice, with a defect at (0.667, 0.333, 0) of the non-polar parent's cell, in a supercell of 324 sites, changing the defect", "The 180° wall on (21-30), an IDB* with a kink every 2½ cells, whose step moves those kinks, in AlN, with a vacancy of N, with a charge of +3, at (0.667, 0.333, 0) of the non-polar parent's cell, changing the cell's width"], "lab_check": "No measured barrier or binding energy was found, nor any directly measured wall energy, so those are unchecked. The main method met five of six marks on walls' structure and gap, which were set beforehand. At GaN's (10-10) wall one domain's Ga layers lie 7.5 pm along c from the other's N layers, against a measured 8 ± 1 (7% less), and the wall expands by 4.7 pm, against 0 ± 4, which is the miss (1.7% of the planes' spacing; Labat et al., doi:10.1021/acsnano.5b03857). That plane is lower than (11-20), as is seen. The gap there is unchanged within 0.4%, where luminescence suggests a fall of 0.55% (arXiv:1607.04036). That met its mark only barely, so small changes of a gap shouldn't be trusted. In GaN with 31% Sc, the steps between facing columns are 2% larger for the metals, and 15% smaller for N, than those imaged in a film that its authors modelled at that share (arXiv:2312.08645).", "frame": "The wall lies in the xy plane, with the domain A above it and B below, and a step moves it upwards, so that B grows. From the non-polar parent, A's cations are shifted against its anions towards +x, and B's towards −x, and at a 90° wall both towards +z as well. A row is a line of atoms along x.", "meanings": "The binding energy is how far the lowest of the wall's places lies below the defect deep in the domain that it prefers. It's about zero or negative for a defect that repels the wall. The highest climb is the largest rise from any place to a later one as the wall passes, where steps beyond those calculated are taken to have the clean barrier.", "binding_energy_eV": {"r²SCAN+rVV10": 0.521, "r²SCAN": 0.5, "PBEsol": 0.499, "LDA": 0.517, "HSE06": 0.501}, "energy_deep_in_B_less_that_deep_in_A_eV": {"r²SCAN+rVV10": 0.0, "r²SCAN": 0.0, "PBEsol": 0.0, "LDA": 0.0, "HSE06": 0.0}, "clean_wall's_barrier_eV": {"r²SCAN+rVV10": 1.518, "r²SCAN": 1.519, "PBEsol": 1.397, "LDA": 1.448, "HSE06": 1.497}, "barrier_of_the_step_through_the_defect_upwards_and_downwards_eV": {"r²SCAN+rVV10": [0.272, 0.273], "r²SCAN": [0.294, 0.296], "PBEsol": [0.229, 0.228], "LDA": [0.239, 0.238], "HSE06": [0.29, 0.288]}, "highest_climb_to_pass_the_defect_upwards_and_downwards_eV": {"r²SCAN+rVV10": [2.039, 2.421], "r²SCAN": [2.02, 2.414], "PBEsol": [1.896, 2.225], "LDA": [1.965, 2.304], "HSE06": [1.997, 2.404]}, "agreement": "The methods agree on the sign of the defect's binding energy to the wall, and span 4% of the largest value. The methods agree on the sign of the barrier of the step through the defect, as the mean of its two directions, less the clean wall's, and span 6% of the largest value. The methods agree on the sign of the highest climb to pass the defect, in the harder direction, less the clean wall's barrier, and span 9% of the largest value.", "as_the_wall_passes": {"states": ["defect deep in A", "wall 3.7 Å below the defect", "top of band 1", "wall 2.7 Å below the defect", "top of band 2", "wall 1.7 Å below the defect", "top of band 3", "wall 0.7 Å below the defect", "top of band 4", "wall 0.3 Å above the defect", "top of band 5", "wall 1.4 Å above the defect", "top of band 6", "wall 2.4 Å above the defect", "top of band 7", "wall 3.4 Å above the defect", "defect deep in B"], "energies_eV": {"r²SCAN+rVV10": [0.0, -0.056, 1.467, 0.291, 1.9, 0.343, 1.192, -0.343, -0.071, -0.344, 0.791, -0.521, 0.891, 0.192, 1.301, -0.232, 0.0], "r²SCAN": [0.0, -0.057, 1.464, 0.299, 1.914, 0.354, 1.241, -0.316, -0.021, -0.317, 0.808, -0.5, 0.907, 0.196, 1.298, -0.235, 0.0], "PBEsol": [0.0, -0.048, 1.351, 0.258, 1.726, 0.303, 1.038, -0.347, -0.119, -0.346, 0.71, -0.499, 0.805, 0.173, 1.201, -0.204, 0.0], "LDA": [0.0, -0.048, 1.397, 0.265, 1.787, 0.313, 1.062, -0.36, -0.121, -0.36, 0.736, -0.517, 0.834, 0.179, 1.245, -0.209, 0.0], "HSE06": [0.0, -0.058, 1.442, 0.307, 1.904, 0.366, 1.206, -0.315, -0.026, -0.314, 0.781, -0.501, 0.894, 0.203, 1.272, -0.238, 0.0]}}, "in_r²SCAN+rVV10": {"clean_wall_energy_mJ_per_m2": 292, "single_domain": {"lattice_Å": {"a": 3.104, "c": 4.973}, "change_of_polarisation_as_the_wall_passes_by_Berry_phases_µC_per_cm2": 269.7}, "deep_in_A": {"a vacancy of N": {"distances_of_the_nearest_counter_ions_from_the_empty_site_Å": [2.28, 2.32, 2.35, 2.6, 3.12]}, "furthest_move_of_a_host_atom": "Al, by 0.70 Å"}, "deep_in_B": {"a vacancy of N": {"distances_of_the_nearest_counter_ions_from_the_empty_site_Å": [2.28, 2.32, 2.35, 2.59, 3.12]}, "furthest_move_of_a_host_atom": "Al, by 0.70 Å"}, "at_the_lowest_of_the_wall's_places": {"a vacancy of N": {"distances_of_the_nearest_counter_ions_from_the_empty_site_Å": [2.24, 2.26, 2.29, 2.67, 3.09]}, "furthest_move_of_a_host_atom": "Al, by 0.76 Å"}}, "from_the_last_filled_level_to_the_first_empty_one_on_the_k-mesh_deep_in_A_deep_in_B_and_at_the_lowest_place_eV": {"about": "The charged sheet bends the bands across this cell, which can narrow these by 1 eV or more, and in a squat cell its images can widen them. So they're neither the crystal's gap nor a lone defect's level.", "r²SCAN+rVV10": [0.98, 0.98, 0.87], "HSE06": [1.7, 1.7, 1.59], "with_the_walls_and_no_defect": {"r²SCAN+rVV10": 5.4, "HSE06": 6.16}}, "structure_in_r²SCAN+rVV10": {"about": "The atoms within 3.9 Å of the defect at the lowest of the wall's places, in Å from it.", "atoms": ["Al -0.692 -2.094 -0.378", "Al 0.238 0.707 2.134", "Al -0.694 1.442 -1.641", "Al 2.670 0.036 0.083", "N 2.011 0.580 1.731", "N -2.461 -1.735 -0.311", "N -2.458 1.185 -1.322", "N 0.035 -2.309 -2.015", "Al -3.092 0.005 -0.005", "N 2.527 -1.758 -0.303", "N 2.521 1.202 -1.334", "N 0.036 0.598 -3.043", "N 0.027 -2.935 1.032", "N 0.032 2.970 -0.995", "N -0.467 2.348 2.134", "N -0.489 -0.593 3.129", "N -2.944 0.596 1.756", "Al -0.558 3.522 0.705", "Al 1.950 -2.317 -2.016", "Al -0.588 -1.152 -3.402", "Al 1.946 0.598 -3.039", "Al 1.942 2.951 -0.993", "Al 1.956 -2.928 1.035", "Al 0.110 -2.337 2.838"]}, "run_times": ["r²SCAN+rVV10 relaxation of the unit cell in our DFT code, with starts or steps proposed by the learned potential PET-MAD, and its Berry phases (4 atoms): 26 s on 8 vCPUs (AMD EPYC).", "r²SCAN+rVV10 relaxations and elastic bands of a clean wall in our DFT code, with starts or steps proposed by the learned potential PET-MAD (108 atoms): 710 s on 8 vCPUs (AMD EPYC).", "r²SCAN+rVV10 single points in our DFT code, with a search for lower electronic states (108 atoms): 142 s on 8 vCPUs (AMD EPYC).", "r²SCAN+rVV10 relaxations and elastic bands of the clean wall in the defect's cell, in our DFT code, with starts or steps proposed by the learned potential PET-MAD (324 atoms): 7,435 s on 16 vCPUs (AMD EPYC).", "r²SCAN+rVV10 relaxations of the defect with the wall at one place, in our DFT code, with starts or steps proposed by the learned potential PET-MAD, 10 runs (323 atoms): 882 to 1,813 s each on 16 vCPUs (AMD EPYC 9755, Intel Xeon 6975P-C).", "r²SCAN+rVV10 relaxations in our DFT code, where the defect's forms at the wall's places differed, from each other's (323 atoms): 1,038 s on 16 vCPUs (AMD EPYC).", "r²SCAN+rVV10 elastic bands of one step of the wall, in our DFT code, with starts or steps proposed by the learned potential PET-MAD, 7 runs (323 atoms): 1,567 to 7,094 s each on 16 vCPUs (AMD EPYC, Intel Xeon).", "r²SCAN+rVV10 single points in our DFT code, with a search for lower electronic states, 2 runs (323 to 324 atoms): 766 to 3,479 s each on 16 vCPUs (AMD EPYC, Intel Xeon).", "r²SCAN relaxation of the unit cell in our DFT code, with starts or steps proposed by the learned potential PET-MAD, and its Berry phases (4 atoms): 22 s on 8 vCPUs (AMD EPYC).", "r²SCAN single points in our DFT code, with a search for lower electronic states, 2 runs (323 to 324 atoms): 575 to 1,097 s each on 16 vCPUs (AMD EPYC).", "PBEsol relaxation of the unit cell in our DFT code, with starts or steps proposed by the learned potential PET-MAD, and its Berry phases (4 atoms): 20 s on 8 vCPUs (AMD EPYC).", "PBEsol single points in our DFT code, with a search for lower electronic states, 2 runs (323 to 324 atoms): 520 to 896 s each on 16 vCPUs (AMD EPYC).", "LDA relaxation of the unit cell in our DFT code, with starts or steps proposed by the learned potential PET-MAD, and its Berry phases (4 atoms): 17 s on 8 vCPUs (AMD EPYC).", "LDA single points in our DFT code, with a search for lower electronic states, 2 runs (323 to 324 atoms): 422 to 1,202 s each on 16 vCPUs (AMD EPYC, Intel Xeon).", "HSE06 relaxation of the unit cell in our DFT code, with starts or steps proposed by the learned potential PET-MAD (4 atoms): 19 s on 8 vCPUs (AMD EPYC).", "HSE06 single points in our DFT code, with a search for lower electronic states (324 atoms): 206 s on one H200.", "HSE06 single points in our DFT code, with a search for lower electronic states (323 atoms): 18,722 s on 16 vCPUs (AMD EPYC)."]}